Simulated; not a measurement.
{"formula": "ZnSnVF6", "space_group": "P-31c", "property": "Bader charges", "method": {"name": "r²SCAN+U (U = 1 eV on V), with Bader's analysis of the density", "program": "our DFT code", "known_error": "In our tests on over 100 crystals, our DFT code's and VASP's mean charges of an element differed by 0.01 e in the median, and by about 0.3 e at most, in perchlorates, where our DFT code's match a calculation with all the electrons."}, "notes": ["A Bader charge is not an oxidation state: in a salt it's usually smaller, and in an alloy it also counts how the atoms share the space.", "Our own script averages the atoms' charges, and gives any maximum of the density on a bond between two like atoms of a non-metal or metalloid to those atoms.", "The values leave out spin–orbit coupling.", "The remaining notes are on the crystal's structure and ground state.", "In our tests on five chlorides and bromides, the gap in r²SCAN with a U was up to 1.5 eV too narrow. We have tested no fluoride, whose gap may be several eV too narrow.", "r²SCAN+U can choose the wrong magnetic order, or give one to a crystal that really has none."], "caution": "The crystal's structure or ground state is in some doubt; see the notes after the results.", "structure": {"cell": {"a": 5.416, "c": 10.153}, "sites": [["Zn", "2c", "1/3", "2/3", 0.25], ["Sn", "2b", 0, 0, 0], ["V", "2d", "2/3", "1/3", 0.25], ["F", "12i", 0.0072, 0.362, 0.1414]], "relaxed_in": "r²SCAN+U (U = 1 eV on V)", "starting_structure": "a calculated one from the Alexandria database"}, "values": {"mean_charges_e": {"Zn": 1.51, "Sn": 1.71, "V": 1.61, "F": -0.81}, "mean_basin_volumes_Å3": {"Zn": 8.6, "Sn": 20.1, "V": 10.6, "F": 14.9}}, "ground_state": {"method": "r²SCAN+U", "program": "our DFT code", "energy_above_hull_meV_per_atom": 76, "magnetic_order": "ferromagnetic", "kind_of_order_is_decided_in_this_method": false}, "notes_on_the_results": {"notes": ["The remaining notes are on the crystal's structure and ground state.", "The magnetic order is undecided, since the lowest states are too close to rank with confidence.", "The gap depends on the order: in r²SCAN+U and on the same k-points, another state, with opposed spins and no net moment, has a gap that is 0.11 eV wider."]}, "run_times": {"this_property": ["Our DFT code, r²SCAN+U single point with Bader charges (18 atoms, 196 k-points, spin-polarised): 21 s on 16 vCPUs (AMD EPYC)."]}}